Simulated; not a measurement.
{"formula": "Na", "space_group": "Im-3m", "property": "relaxed structure and ground state", "method": {"name": "revPBE+D3", "program": "dft", "in_general": "The crystal is relaxed with density functional theory in a plane-wave PAW code, using revPBE+D3, with spin. That is revPBE, a GGA functional, with the D3(BJ) correction for dispersion forces. DFT starts from a learned potential's guess (PET-MAD or PET-OMat) where that lies near the starting structure, and from the starting structure too where the guess goes far. A few collinear magnetic orders are tried wherever a moment survives, and the relaxation keeps the starting symmetry unless such an order lowers it. All this is at 0 K, for perfectly ordered crystals, without zero-point energy, spin–orbit coupling or a Hubbard U."}, "structure": {"cell": {"a": 4.072}, "sites": [["Na", "2a", 0, 0, 0]], "relaxed_in": "revPBE+D3", "starting_structure": "a measured one from the Crystallography Open Database", "before_relaxation": {"space_group": "Im-3m", "cell": {"a": 4.235}, "sites": [["Na", "2a", 0, 0, 0]]}}, "values": {"volume_Å3_per_atom": 33.76, "density_g_per_cm3": 1.13, "formation_energy_eV_per_atom": 0.0, "band_gap_eV": 0.0, "magnetic_order": "none"}, "measured": ["Measured at 78 K: a = 4.235 Å (Barrett, Acta Crystallographica, 1956; COD 9011002). The relaxed volume is 11.1% smaller."], "notes_on_the_results": {"notes": ["Relaxed Na: space group Im-3m, 1 atom in the primitive cell, 33.76 Å³ per atom, 1.13 g/cm³", "Neighbours: Na has 14 Na (8 at 3.53 and 6 at 4.07 Å).", "Formation energy: 0.000 eV per atom, from bcc Na (space group Im-3m).", "Magnetism: no moments survive from a start with parallel spins. The first, coarse run had moments, which died in the relaxation.", "Band gap (revPBE+D3): none, so it is a metal. The density of states at the Fermi level, averaged over about 0.1 eV, is 0.45 per eV per atom."]}, "run_times": {"this_calculation": ["revPBE+D3 single point (1 atom, 6×6×6 k-mesh, spin-polarised): 1 s on 4 vCPUs (AMD EPYC).", "revPBE+D3 relaxation, 3 runs (1 atom): from 3 s (19×19×19 k-mesh, 2 steps) to 21 s (14×14×14 k-mesh, spin-polarised, 8 steps) on 4 vCPUs, summing to 36 s.", "revPBE+D3 single point with band energies (1 atom, 11×11×11 k-mesh, bands at 232 k-points): 1 s on 4 vCPUs (AMD EPYC).", "s-dftd3, D3 dispersion energies at several volumes (1 atom): 1 s on 4 vCPUs (AMD EPYC).", "Together these used 2.6 vCPU-minutes."]}}